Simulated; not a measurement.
{"formula": "BaZn3Sb3", "space_group": "R-3", "property": "plasma frequency and Fermi velocity", "method": {"name": "r²SCAN+rVV10", "program": "The DFT code and BoltzTraP2 26.3.1", "known_error": "In our tests on 28 metals, its plasma frequencies missed the measured ones by 13% in the median and were mostly too high, most of all in the magnets Fe and FeSn, at 1.7 and 2.6 times the measured."}, "notes": ["BoltzTraP2 interpolated the bands from 270 irreducible k-points. The sums over the Fermi surface are at 300 K, without spin–orbit coupling. The plasma frequency is Drude's, unscreened. All electrons are taken to have one mean free path λ, which isn't calculated. Correlations that make electrons heavier are left out."], "structure": {"cell": {"a": 7.561, "c": 24.75}, "sites": [["Ba", "6c", 0, 0, 0.1668], ["Zn", "18f", -0.0003, 0.3459, 0.6303], ["Sb", "18f", 0.0001, 0.3193, 0.407]], "relaxed_in": "r²SCAN+rVV10", "starting_structure": "a calculated one from the Alexandria database"}, "values": {"plasma_frequency_eV": 2.39, "rms_fermi_velocity_1e5_m_per_s": 4.4, "resistivity_times_mean_free_path_1e-16_ohm_m2": 42.9, "lowest_plasma_frequency_eV": 1.41, "highest_plasma_frequency_eV": 2.75, "resistivity_times_mean_free_path_along_best_axis_1e-16_ohm_m2": 32.0, "resistivity_times_mean_free_path_along_worst_axis_1e-16_ohm_m2": 136}, "ground_state": {"method": "r²SCAN+rVV10", "program": "dft", "energy_above_hull_meV_per_atom": 108, "magnetic_order": "none"}, "notes_on_the_results": {"notes": ["The plasma frequency is 2.75 eV in the ab plane and 1.41 along c, with a root mean square of 2.39. On their own k-mesh, these sums have 0.33 states per eV and atom at the Fermi level.", "The resistivity times λ is 32.0 × 10⁻¹⁶ Ω m² in the ab plane and 136 along c, with a harmonic mean of 42.9."]}, "run_times": {"this_property": ["r²SCAN+rVV10 single point with band energies, 5 runs (14 atoms, 128 k-points): from 16 s (bands at 36 k-points) to 46 s (bands at 320 k-points) on 16 vCPUs (Intel Xeon), summing to 3.0 min.", "BoltzTraP2, band interpolation and Boltzmann transport, 3 runs (14 atoms, 5 bands): from 2 s (36 irreducible k-points) to 3 s (270 irreducible k-points) on 4 vCPUs (AMD EPYC), summing to 8 s.", "Together these used 48 vCPU-minutes."]}}